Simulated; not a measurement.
{"formula": "Eu3Fe5O12", "space_group": "Ia-3d", "property": "a calculation that gave no result", "of": "relaxed structure and ground state", "method": {"name": "rVV10", "program": "VASP 6.6.1", "in_general": "The crystal is relaxed with density functional theory in VASP, a plane-wave PAW code, using rVV10, a nonlocal van der Waals functional, with spin. DFT starts from a learned potential's guess (PET-MAD or PET-OMat) where that lies near the starting structure, and from the starting structure too where the guess goes far. A few collinear magnetic orders are tried wherever a moment survives, and the relaxation keeps the starting symmetry unless such an order lowers it. All this is at 0 K, for perfectly ordered crystals, without zero-point energy, spin–orbit coupling or a Hubbard U. VASP gives the energies, forces and stresses, and our own optimiser moves the atoms and the cell, with the stress corrected for the finite cutoff."}, "notes": ["Its times may leave out other runs that it had begun."], "structure": {"relaxed_in": null, "starting_structure": "a measured one from the Crystallography Open Database", "before_relaxation": {"space_group": "Ia-3d", "cell": {"a": 12.497}, "sites": [["Eu", "24c", 0.125, 0, 0.25], ["Fe", "16a", 0, 0, 0], ["Fe", "24d", 0.375, 0, 0.25], ["O", "96h", 0.0278, 0.0555, 0.6485]]}}, "notes_on_the_results": {"notes": ["It was stopped before it finished."]}, "run_times": {"this_calculation": ["The learned potential PET-OMat, first guess at the structure, which DFT may not use (80 atoms): 8 s on 4 vCPUs (AMD EPYC).", "VASP, rVV10 single point (80 atoms, 2×2×2 k-mesh, spin-polarised, light settings): 81 min on 32 vCPUs (AMD EPYC).", "The learned potential PET-OMat, finite-difference Hessian to precondition DFT's relaxation (80 atoms): 12 s on 4 vCPUs (Intel Xeon).", "VASP, rVV10 relaxation, unfinished (80 atoms, 3×3×3 k-mesh, spin-polarised): 5.0 h on 32 vCPUs (AMD EPYC).", "Together these used 203 vCPU-hours."]}}